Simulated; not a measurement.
{"formula": "NaGaCl4", "space_group": "P2_12_12_1", "property": "orbital make-up of the electronic states", "method": {"name": "r²SCAN+rVV10, with Löwdin's projections of the states", "program": "our DFT code", "known_error": "In our tests on 61 crystals, our DFT code and VASP agreed within 0.05 eV on a centre and 1 point on a share nine times in ten, but another choice of orbitals often changes a share by 10 to 60% of itself, and typically moves a centre by 0.1 eV, or by 0.3 for an early metal's d and 0.7 for a metal's p."}, "notes": ["Our DFT code projects the states on free atoms' orbitals, made orthogonal by Löwdin's method, and our own script averages over energy, so counts and shares are approximate.", "A shell's centre is the mean energy of the middle 80% of its filled states, over all its element's atoms, and its marks are the means around their 10% and 90% points. Its count includes its share of the bonds, so a formally empty shell has one too.", "Energies are from the valence-band top, and states are counted down to −17 eV. A shell may have gaps between its marks, so its centre is a mean and needn't be a level. Weight in a distant band can pull a mark far out, and the centre too.", "The shares of the highest filled and the lowest empty state are means over any states that are degenerate with them. Those within 0.3 eV can differ, since a flatter band nearby can outweigh that state.", "The rest of the states lies in shells that aren't named, such as most elements' outer s, or in no orbital, as between the atoms. At the lowest empty state it is so large that the named shells are a poor description. Most metals' empty p shells aren't projected on, so their neighbours' counts and shares take in part of that weight.", "The remaining notes are on the crystal's structure and ground state.", "The gap of a halide in r²SCAN+rVV10 is typically 25 to 35% too narrow, by our tests."], "structure": {"cell": {"a": 6.125, "b": 9.675, "c": 10.06}, "sites": [["Na", "4a", 0.0594, 0.0373, 0.3684], ["Ga", "4a", 0.0339, 0.7369, 0.7128], ["Cl", "4a", 0.1371, 0.5586, 0.5966], ["Cl", "4a", 0.1722, 0.7293, 0.913], ["Cl", "4a", 0.1751, 0.9246, 0.6245], ["Cl", "4a", 0.1769, 0.7568, 0.2844]], "relaxed_in": "r²SCAN+rVV10", "starting_structure": "a calculated one from the Materials Project"}, "values": {"filled_shells": {"Ga 4s": {"electrons_per_atom": 0.8, "centre_eV": -7.44, "lower_mark_eV": -14.3, "upper_mark_eV": -4.9}, "Ga 4p": {"electrons_per_atom": 1.5, "centre_eV": null, "lower_mark_eV": null, "upper_mark_eV": -2.0}, "Cl 3p": {"electrons_per_atom": 5.5, "centre_eV": -1.28, "lower_mark_eV": -3.3, "upper_mark_eV": -0.2}}, "shares_within_0.3_eV_of_the_valence_band_top_percent": {"Cl 3p": 99, "the rest": 1}, "shares_within_0.3_eV_of_the_conduction_band_bottom_percent": {"Ga 4s": 37, "Cl 3p": 26, "Ga 4p": 1, "the rest": 36}, "shares_of_the_highest_filled_state_percent": {"Cl 3p": 99, "the rest": 1}, "shares_of_the_lowest_empty_state_percent": {"Ga 4s": 34, "Cl 3p": 22, "the rest": 44}}, "ground_state": {"method": "r²SCAN+rVV10", "program": "our DFT code", "energy_above_hull_meV_per_atom": 0, "magnetic_order": "none"}, "notes_on_the_results": {"notes": ["Part of Ga 4p lies far down, among the s bands, which pull its lower mark down to −14.4 eV, and can pull its centre too, which comes out at −6.70 eV, so neither is given as a value."]}, "run_times": {"this_property": ["Our DFT code, r²SCAN+rVV10 single point with density of states (24 atoms, 36 k-points, 324-point k-mesh for the density of states): 88 s on 16 vCPUs (AMD EPYC)."]}}